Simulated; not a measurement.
{"formula": "C10H10Cl6N2Os", "space_group": "Ibam", "property": "magnetic ground state among collinear orders", "method": {"name": "r²SCAN+rVV10", "program": "dft", "known_error": "On insulators without a U in our tests, it told rightly whether a magnet has a net moment or is an antiferromagnet in 124 of 135, missed measured ordered moments by 0.4 μB on average, and gave an order to 9 of 22 that really have none. Its competing phases and elements may have used any of our builds. Put on one zero, their energies agreed within 0.13 meV per atom in nine of ten, but about one magnetic run in fifty ended in another state."}, "notes": ["The moments are spins alone, and a site's is that within a sphere whose radius is about 0.4 of its atom's shortest bond.", "A label such as Cl2 counts that element's sites, in the structure's order.", "The values with spin–orbit coupling rest on a further run, with no atom moved and the spins started along c. All the others leave it out.", "Without a U, the gap in r²SCAN+rVV10 of a compound with moments on an open d shell can be several times too narrow.", "The magnetic orders were compared without spin–orbit coupling, which is strong on Os, and can change which is lowest."], "caution": "Some of these results are doubtful; see the notes after them.", "structure": {"cell": {"a": 7.108, "b": 12.754, "c": 15.696}, "sites": [["N", "8g", 0, 0.2285, 0.25], ["H", "8g", 0, 0.148, 0.25], ["H", "16k", 0.0913, 0.2303, 0.1246], ["H", "16k", 0.0984, 0.4263, 0.1196], ["Os", "4c", 0, 0, 0], ["C", "8g", 0, 0.4422, 0.25], ["C", "16k", 0.0526, 0.2786, 0.1785], ["C", "16k", 0.0533, 0.3867, 0.177], ["Cl", "8h", 0, 0, 0.1503], ["Cl", "8j", 0.1554, 0.8381, 0], ["Cl", "8j", 0.2121, 0.5836, 0]], "relaxed_in": "r²SCAN+rVV10", "starting_structure": "a measured one from the Crystallography Open Database"}, "values": {"magnetic_order": "antiferromagnetic", "kind_of_order_is_decided_in_this_method": true, "net_moment_μB_per_formula_unit": 0.0, "site_moments_μB": {"Os": [1.17, -1.17], "Cl2": [0.04, -0.04], "Cl3": [0.08, -0.08]}, "with_spin_orbit": {"sizes_of_spin_moments_μB": {"Os": 1.1}}, "without_it_on_the_same_k_points": {"sizes_of_spin_moments_μB": {"Os": 1.17}}, "list_of_orders": [{"order": "the ground state's order (spins opposed in all of the Os–Os pairs at 7.11 Å, half at 7.30 Å and all at 7.85 Å)", "energy_meV_per_magnetic_atom": -1.2}, {"order": "spins opposed in none of the Os–Os pairs at 7.11 Å, none at 7.30 Å and all at 7.85 Å", "energy_meV_per_magnetic_atom": -0.9}, {"order": "spins opposed in all of the Os–Os pairs at 7.11 Å, half at 7.30 Å and half at 7.85 Å", "energy_meV_per_magnetic_atom": -0.9}, {"order": "spins opposed in all of the Os–Os pairs at 7.11 Å, half at 7.30 Å and none at 7.85 Å", "energy_meV_per_magnetic_atom": -0.3}, {"order": "parallel spins", "energy_meV_per_magnetic_atom": 0}]}, "ground_state": {"method": "r²SCAN+rVV10", "program": "dft", "energy_above_hull_meV_per_atom": 161}, "notes_on_the_results": {"notes": ["By their coarse meshes of k-points, the list's energies can be several meV off.", "Spins are opposed in all of the Os–Os pairs at 7.11 Å and in half at 7.30 Å. With its spins parallel, the net moment is 2.00 μB per formula unit, which counts the spin outside the spheres too.", "This is the lowest state found from nine collinear starts. The list's distances and energies, per Os, are from rougher runs with fewer k-points, on the structure relaxed from parallel spins. With the full k-points, and relaxed only where that promised a gain, this state lies 1.1 meV per Os below parallel spins. Relaxing this order promised next to no gain, so its structure is the one to which the parallel start relaxed. The list leaves out further states, from +0.4 up."]}}